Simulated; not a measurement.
{"formula": "Y2HfPt9", "space_group": "P4/mmm", "property": "relaxed structure and formation energy", "method": {"name": "r²SCAN", "program": "our DFT code", "known_error": "On alloys and other crystals with few anions or none in our tests, it missed measured formation enthalpies by 0.05 eV per atom and volumes by 1.5% on average. Its competing phases and elements may have used any of our builds. Put on one zero, their energies agreed within 0.13 meV per atom in nine of ten, but about one magnetic run in fifty ended in another state."}, "notes": ["A learned potential took the relaxation's first steps, and DFT finished it. No distortion of lower symmetry was looked for, except any that an order of spins or orbitals brings, so the crystal may be unstable against one.", "The values with spin–orbit coupling rest on a further run, with no atom moved. All the others leave it out. In our tests on six compounds, our DFT code and VASP differed by 0.01 eV per atom on average in the coupling's effect on the formation energy.", "The hull is built from a list of measured and predicted phases of these elements, in the same method. Most of those were relaxed by a learned potential and then loosely by DFT, which in a few left the potential's cell as it was.", "In our tests the cohesive energies of 22 transition metals missed by 0.4 eV per atom on average, and a compound carries its elements' errors in proportion.", "The states at the Fermi level are averaged over about 0.1 eV.", "A label such as Pt1 counts that element's sites, in the structure's order.", "The formation energy is relative to hcp Y (ferromagnetic in r²SCAN, unlike the real metal; the moments lower that metal by about 40 meV per Y atom), hcp Hf and fcc Pt.", "Our list of phases has no other structure of this formula, so none was compared."], "structure": {"cell": {"a": 4.067, "c": 12.198}, "sites": [["Y", "2g", 0, 0, 0.332], ["Hf", "1a", 0, 0, 0], ["Pt", "1c", 0.5, 0.5, 0], ["Pt", "2e", 0, 0.5, 0.5], ["Pt", "2h", 0.5, 0.5, 0.3289], ["Pt", "4i", 0, 0.5, 0.1584]], "relaxed_in": "r²SCAN", "before_relaxation": {"source": "a calculated one from the Alexandria database", "space_group": "P4/mmm", "cell": {"a": 4.094, "c": 12.288}, "sites": [["Y", "2g", 0, 0, 0.3325], ["Hf", "1a", 0, 0, 0], ["Pt", "1c", 0.5, 0.5, 0], ["Pt", "2e", 0, 0.5, 0.5], ["Pt", "2h", 0.5, 0.5, 0.3292], ["Pt", "4i", 0, 0.5, 0.1584]]}}, "values": {"formation_energy_eV_per_atom": -1.099, "energy_above_hull_meV_per_atom": 1, "cohesive_energy_eV_per_atom": 6.58, "band_gap_eV": 0.0, "states_at_fermi_level_per_eV_per_atom": 0.52, "unenhanced_sommerfeld_coefficient_mJ_per_K2_per_mol_of_atoms": 1.22, "density_g_per_cm3": 17.39, "volume_Å3_per_atom": 16.81, "magnetic_order": "none", "formation_energy_with_spin_orbit_eV_per_atom": -1.059, "band_gap_with_spin_orbit_eV": 0.0, "states_at_fermi_level_with_spin_orbit_per_eV_per_atom": 0.59, "dimensions_of_bonding": 3, "is_polar": false, "nearest_neighbours_Å": {"Hf–Pt": 2.8, "Pt–Pt": 2.8, "Y–Pt": 2.88}, "neighbours": {"Y": "12 Pt (4 at 2.88, 4 at 2.89 and 4 at 2.94 Å) [cuboctahedron]", "Hf": "12 Pt (8 at 2.80 and 4 at 2.88 Å) [cuboctahedron]", "Pt1": "8 Pt at 2.80 Å and 4 Hf at 2.88 Å [cuboctahedron]", "Pt2": "8 Pt (4 at 2.88 and 4 at 2.91 Å) and 4 Y at 2.89 Å [cuboctahedron]", "Pt3": "4 Y at 2.88 Å and 8 Pt at 2.91 Å [cuboctahedron]", "Pt4": "2 Hf at 2.80 Å, 8 Pt (2 at 2.80, 4 at 2.88 and 2 at 2.91 Å) and 2 Y at 2.94 Å [cuboctahedron]"}, "lowest_mixture_of_other_formulas": [{"formula": "YHfPt6", "space_group": "P4/mmm", "share_of_atoms": 0.667, "formation_energy_eV_per_atom": -1.122, "structure_is_from": "Alexandria"}, {"formula": "YPt3", "space_group": "Pm-3m", "share_of_atoms": 0.333, "formation_energy_eV_per_atom": -1.057, "structure_is_from": "the Materials Project"}], "energy_above_that_mixture_meV_per_atom": 1}, "notes_on_the_results": {"notes": ["The relaxed crystal is itself among the listed phases, one from Alexandria.", "No lower state came from starting with parallel spins."]}, "run_times": {"relaxation_and_ground_state": ["The learned potential PET-MAD, first guess at the structure, which DFT may not use (12 atoms): 12 s on 4 vCPUs (AMD EPYC).", "Our DFT code, r²SCAN single point, 5 runs (12 atoms): from 13 s (50 k-points, spin-polarised) to 21 s (144 k-points, spin-polarised, light settings) on 4 vCPUs (AMD EPYC), summing to 89 s.", "Our DFT code, r²SCAN relaxation (12 atoms, 243 k-points, 5 steps): 13 s on 16 vCPUs (AMD EPYC).", "Our DFT code, r²SCAN single point with band energies (12 atoms, 256 k-points, bands at 130 k-points): 15 s on 16 vCPUs (AMD EPYC).", "Our DFT code, r²SCAN single point with density of states (12 atoms, 147 k-points, 1,176-point k-mesh for the density of states): 10 s on 16 vCPUs (AMD EPYC).", "Our DFT code, r²SCAN+SOC single point with density of states (12 atoms, 147 k-points, 1,176-point k-mesh for the density of states): 38 s on 16 vCPUs (AMD EPYC).", "Together these used 27 vCPU-minutes."]}}